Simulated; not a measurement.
{"formula": "CsAgIrF6", "space_group": "C2", "property": "Bader charges", "method": {"name": "r²SCAN, with Bader's analysis of the density", "program": "our DFT code", "known_error": "In our tests on over 100 crystals, our DFT code's and VASP's mean charges of an element differed by 0.01 e in the median, and by about 0.3 e at most, in perchlorates, where our DFT code's match a calculation with all the electrons."}, "notes": ["A Bader charge is not an oxidation state: in a salt it's usually smaller, and in an alloy it also counts how the atoms share the space.", "Our own script averages the atoms' charges, and gives any maximum of the density on a bond between two like atoms of a non-metal or metalloid to those atoms.", "The values leave out spin–orbit coupling.", "The remaining notes are on the crystal's structure and ground state.", "With spin–orbit coupling a gap in r²SCAN is usually too narrow, so it needn't be nearer the real one than the gap without.", "The magnetic orders were compared without spin–orbit coupling, which is strong on Ir, and can change which is lowest.", "r²SCAN can choose the wrong magnetic order, or give one to a crystal that really has none."], "caution": "The crystal's structure or ground state is in some doubt; see the notes after the results.", "structure": {"cell": {"a": 6.24, "b": 10.065, "c": 6.066, "beta": 91.22}, "sites": [["Cs", "2a", 0, 0, 0], ["Ag", "2b", 0, 0.6871, 0.5], ["Ir", "2b", 0, 0.3371, 0.5], ["F", "4c", 0.1365, 0.4765, 0.6705], ["F", "4c", 0.1464, 0.2037, 0.6745], ["F", "4c", 0.2461, 0.8328, 0.6916]], "relaxed_in": "r²SCAN", "starting_structure": "a calculated one from the Alexandria database"}, "values": {"mean_charges_e": {"Cs": 0.96, "Ag": 0.81, "Ir": 2.15, "F": -0.65}, "mean_basin_volumes_Å3": {"Cs": 37.9, "Ag": 21.9, "Ir": 12.4, "F": 16.0}}, "ground_state": {"method": "r²SCAN", "program": "our DFT code", "energy_above_hull_meV_per_atom": 26, "magnetic_order": "ferromagnetic", "kind_of_order_is_decided_in_this_method": false}, "notes_on_the_results": {"notes": ["The basins leave out 12% of the cell, where the density is under 0.001 electrons per bohr³.", "The remaining notes are on the crystal's structure and ground state.", "The crystal's relaxation began in space group P312 with 9 atoms in the primitive cell, and didn't keep that symmetry.", "The magnetic order is undecided, since the lowest states are too close to rank with confidence.", "Without a U, the gap in r²SCAN of a compound with moments on an open d shell can be several times too narrow."]}, "run_times": {"this_property": ["Our DFT code, r²SCAN single point with Bader charges (9 atoms, 192 k-points, spin-polarised): 26 s on 16 vCPUs (Intel Xeon)."]}}